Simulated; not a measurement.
{"formula": "Mg2Co5NiB2", "space_group": "P4/mbm", "property": "relaxed structure and formation energy", "method": {"name": "r²SCAN", "program": "dft", "known_error": "On magnetic metals in our tests, it missed measured formation enthalpies by 0.08 eV per atom and volumes by 2% on average. Its competing phases and elements may have used any of our builds. Put on one zero, their energies agreed within 0.13 meV per atom in nine of ten, but about one magnetic run in fifty ended in another state."}, "notes": ["A learned potential took the relaxation's first steps, and DFT finished it. No distortion of lower symmetry was looked for, except any that an order of spins or orbitals brings, so the crystal may be unstable against one.", "The hull is built from a list of measured and predicted phases of these elements, in the same method. Most of those were relaxed by a learned potential and then loosely by DFT, which in a few left the potential's cell as it was.", "In our tests the cohesive energies of 22 transition metals missed by 0.4 eV per atom on average, and a compound carries its elements' errors in proportion.", "The states at the Fermi level are averaged over about 0.1 eV.", "A label such as Co1 counts that element's sites, in the structure's order.", "Our list of phases has no other structure of this formula, so none was compared.", "r²SCAN puts the magnetic metals Cr, Fe and Co too low in energy beside many of their compounds, so one that has been made can seem unstable, most of all where that element is among its competing phases. In our tests, the formation energies of CoSb, Co₂P, Zr₂Co, HfCo₂, FeGe, FeSi and Cr₃Si lay about 0.1 to 0.2 eV per atom above measured ones, but those of Pt's alloys with Cr or Fe (CrPt₃, FePt, FePt₃ and Fe₃Pt) lay about as far below.", "r²SCAN can give a metal moments that are too large, or that the real one lacks, and can choose the wrong order."], "values": {"formation_energy_eV_per_atom": -0.04, "energy_above_hull_meV_per_atom": 126, "cohesive_energy_eV_per_atom": 4.45, "band_gap_eV": 0.0, "states_at_fermi_level_per_eV_per_atom": 0.55, "unenhanced_sommerfeld_coefficient_mJ_per_K2_per_mol_of_atoms": 1.3, "density_g_per_cm3": 6.67, "volume_Å3_per_atom": 10.54, "magnetic_order": "ferrimagnetic", "kind_of_order_is_decided_in_this_method": true, "net_moment_μB_per_formula_unit": 4.09, "dimensions_of_bonding": 3, "is_polar": false, "nearest_neighbours_Å": {"Co–B": 2.03, "Co–Ni": 2.42, "Mg–B": 2.44}, "neighbours": {"Mg": "3 B (1 at 2.44 and 2 at 2.62 Å), 10 Co (2 at 2.57, 4 at 2.64 and 4 at 2.70 Å) and 2 Mg at 2.84 Å", "Co1": "4 B at 2.07 Å, 4 Co at 2.51 Å and 4 Mg at 2.57 Å", "Co2": "2 B at 2.03 Å (89° apart), 2 Ni at 2.42 Å, 6 Co at 2.51 to 2.84 Å and 4 Mg (2 at 2.64 and 2 at 2.70 Å)", "Ni": "8 Co at 2.42 Å [cube]", "B": "6 Co (4 at 2.03 and 2 at 2.07 Å) and 3 Mg (1 at 2.44 and 2 at 2.62 Å)"}, "shortest_distances_of_other_pairs_Å": {"Ni–Ni": 2.84, "Mg–Ni": 3.18}, "lowest_mixture_of_other_formulas": [{"formula": "Co", "share_of_atoms": 0.35}, {"formula": "MgCoB", "space_group": "P2_1/c", "share_of_atoms": 0.3, "formation_energy_eV_per_atom": -0.212, "structure_is_from": "our own calculations"}, {"formula": "MgCoNi2B2", "space_group": "P2", "share_of_atoms": 0.3, "formation_energy_eV_per_atom": -0.343, "structure_is_from": "our own calculations"}, {"formula": "Mg", "share_of_atoms": 0.05}], "energy_above_that_mixture_meV_per_atom": 126}, "structure": {"cell": {"a": 8.61, "c": 2.843}, "sites": [["Mg", "4g", 0.1759, 0.6759, 0], ["Co", "2c", 0, 0.5, 0.5], ["Co", "8j", 0.069, 0.2173, 0.5], ["Ni", "2a", 0, 0, 0], ["B", "4g", 0.3766, 0.8766, 0]], "relaxed_in": "r²SCAN", "before_relaxation": {"source": "a calculated one from the Alexandria database", "space_group": "P4/mbm", "cell": {"a": 8.797, "c": 2.763}, "sites": [["Mg", "4g", 0.177, 0.677, 0], ["Co", "2c", 0, 0.5, 0.5], ["Co", "8j", 0.0682, 0.2194, 0.5], ["Ni", "2a", 0, 0, 0], ["B", "4g", 0.3767, 0.8767, 0]]}}, "notes_on_the_results": {"notes": ["The formation energy is relative to hcp Mg, ferromagnetic fcc Co (lower in r²SCAN than its usual form), ferromagnetic fcc Ni and α-rhombohedral B."]}, "run_times": {"relaxation_and_ground_state": ["The learned potential PET-OMat, first guess at the structure, which DFT may not use (20 atoms): 8 s on 4 vCPUs (Intel Xeon).", "r²SCAN single point (20 atoms, 40 k-points, spin-polarised): 6.6 min on 4 vCPUs (Intel Xeon).", "r²SCAN single point (20 atoms, 224 k-points, spin-polarised, light settings): 11 min on 32 vCPUs (Intel Xeon).", "r²SCAN relaxation, 2 runs (spin-polarised): 95 s (20 atoms, 162 k-points, 7 steps) and 10 min (40 atoms, 192 k-points, 9 steps) on 16 vCPUs (Intel Xeon).", "r²SCAN single point (20 atoms, 224 k-points, light settings): 30 s on 4 vCPUs (Intel Xeon).", "r²SCAN single point, 57 runs (spin-polarised): from 19 s to 3.9 min (both of those: 20 atoms, 224 k-points, light settings) on 16 vCPUs, summing to 60 min.", "r²SCAN relaxation (40 atoms, 90 k-points, spin-polarised, 6 steps): 16 min on 16 vCPUs (Intel Xeon).", "r²SCAN single point with band energies (20 atoms, 384 k-points, bands at 133 k-points, spin-polarised): 48 s on 16 vCPUs (Intel Xeon).", "Together these used 30 vCPU-hours."]}}